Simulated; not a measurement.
{"formula": "Nb4MnSi3", "space_group": "I4/mcm", "property": "electric field gradients and quadrupole couplings", "method": {"name": "r²SCAN", "program": "dft", "known_error": "In our tests on 74 crystals, none a known magnet or with a U, 83 quadrupole couplings lay typically 10% from the measured ones, but small ones can be far off, and in four salts with nearly degenerate d orbitals Fe's Mössbauer splittings were mostly 1.6 to 3 times too large."}, "notes": ["The gradients are for atoms at rest. Vzz is the tensor's principal value of largest size. A coupling is the size of eQVzz/h, for the isotope's tabulated quadrupole moment Q (Stone, IAEA, INDC(NDS)-0833, 2021). A site's number counts its element's sites in the structure's order.", "The remaining notes are on the crystal's structure and ground state.", "r²SCAN can give a metal moments that are too large, or that the real one lacks, and can choose the wrong order."], "caution": "Some of these results are doubtful; see the notes after them.", "values": {"sites": {"Nb": {"Vzz_1e21_V_per_m2": 3.03, "asymmetry": 0.53, "Vzz_axis": "at right angles to c", "isotope": "93Nb", "quadrupole_coupling_size_MHz": 23.4, "highest_NQR_line_MHz": 3.81}, "Mn": {"Vzz_1e21_V_per_m2": -4.73, "asymmetry": 0.23, "isotope": "55Mn", "quadrupole_coupling_size_MHz": 37.8, "highest_NQR_line_MHz": 11.2}, "Si1": {"Vzz_1e21_V_per_m2": 3.59, "asymmetry": 0.0}, "Si2": {"Vzz_1e21_V_per_m2": 2.34, "asymmetry": 0.01}}}, "structure": {"cell": {"a": 9.931, "c": 4.956}, "sites": [["Nb", "16k", 0.0817, 0.2182, 0], ["Mn", "4b", 0, 0.5, 0.25], ["Si", "4a", 0, 0, 0.25], ["Si", "8h", 0.1545, 0.6545, 0]], "relaxed_in": "r²SCAN", "starting_structure": "a calculated one from the Alexandria database"}, "ground_state": {"method": "r²SCAN", "program": "dft", "energy_above_hull_meV_per_atom": 23, "magnetic_order": "antiferromagnetic"}, "notes_on_the_results": {"notes": ["By Löwdin's projections, Nb's d orbitals hold 4.43 electrons, and dxy + dx²−y² − (dxz + dyz)/2 − dz² is +0.07, with z along the axis of Vzz. These counts move charge from anions to cations, so they compare only between sites with like neighbours, and to about 0.03 electron. A positive imbalance makes Vzz more positive, but uneven p orbitals, which aren't counted, often outweigh it.", "At Mn, Si1 and Si2, a coarser mesh of k-points may change the gradient by up to a quarter, or by 0.04 × 10²¹ V/m² where it is small.", "The gradients are those of the magnetic state, whose order, uneven filling of the orbitals or slight distortion can give a site a gradient or an asymmetry that the structure's symmetry forbids. Where it makes a site's atoms differ, the largest is given. Vzz runs from +2.76 to +3.03 at Nb. An NQR line leaves out the hyperfine field of that order, which would split it.", "The remaining notes are on the crystal's structure and ground state.", "A non-collinear magnetic order, of which none was calculated, is likely to be lower.", "In its magnetic order, a distortion shifts atoms by up to 0.02 Å, which is averaged out in the structure that is given."]}, "run_times": {"this_property": ["r²SCAN single point with electric field gradients, 2 runs (64 atoms, spin-polarised): 2.1 min (54 k-points) and 3.3 min (108 k-points) on 16 vCPUs (AMD EPYC).", "r²SCAN single point (64 atoms, 96 k-points, spin-polarised): 4.5 min on 16 vCPUs (AMD EPYC).", "Together these used 2.6 vCPU-hours."]}}